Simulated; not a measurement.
{"formula": "La2MgTiO6", "space_group": "P2_1/c", "property": "band gap's change with temperature", "method": {"name": "the non-adiabatic theory of Allen, Heine and Cardona, with r²SCAN's electrons and harmonic phonons from displaced atoms in a supercell", "program": "VASP 6.6.1, with our DFT code for the Born charges, the electronic permittivity and the expansion's effect on the gap; UPET 0.3.1 for the learned potentials; phonopy 4.13.0 to test the phonons; and our own scripts for the force constants, the longest polar waves, Fröhlich's estimate and the expansion", "known_error": "In our tests on tetrahedral group IV, III–V and II–VI semiconductors, 12 slopes near 300 K were typically 12% off measurement, mostly too gentle, and 15 zero-point shifts 40% off (most against the values in Miglio et al., arXiv:2011.12765), mostly too large in size, but other crystals may err far more: in LiH the method missed nearly all of the gap's measured fall from 0 to 300 K."}, "notes": ["Each shift, and each change of the cell, is from the static crystal, whose atoms are at rest. A band edge's shift is positive upward in energy. The edges' wave vectors are the ground state's, and a real or warm crystal may order its valleys otherwise. Excitons, spin–orbit coupling and the phonons' anharmonicity are left out.", "The thermal expansion is by the quasi-harmonic approximation to first order, in the learned potential PET-OMat, on a structure that the potential relaxed and DFT didn't. Its strains are put on the cell that is given, and DFT gives their effect on the gap.", "Such potentials' expansions are typically 10 to 20% off measurement, and sometimes far more, and they often err on which axis expands more.", "The phonons were calculated in one supercell, of 80 atoms and with one wave vector for its electrons, and interpolated to a mesh of 14×14×8, with a correction for longer polar waves.", "A broadening of the levels by 20 meV leaves the polar phonons' part of the slope unsure by about 20%, and usually too steep.", "r²SCAN puts the empty f bands of La too low, so its conduction edge may have more f character than the real one, and shift differently.", "Fröhlich's binding, αħω, is what the field of the polar phonons alone would give a carrier at its band edge, and is only for comparison. Its mass is the square of the mean of √m over directions and over the edge's bands, a polar phonon's energy from the edge.", "The remaining notes are on the crystal's structure and ground state.", "In a wide-gap oxide of Ti, V, Nb, Ta, Mo or W, the gap in r²SCAN is typically 0 to 15% below the measured edge of absorption, by our tests."], "caution": "Some of these results are doubtful; see the notes after them.", "structure": {"cell": {"a": 5.559, "b": 5.587, "c": 9.624, "beta": 125.19}, "sites": [["La", "4e", 0.2562, 0.032, 0.7495], ["Mg", "2a", 0, 0, 0], ["Ti", "2d", 0.5, 0, 0.5], ["O", "4e", 0.1795, 0.0172, 0.257], ["O", "4e", 0.2635, 0.7087, 0.0404], ["O", "4e", 0.3341, 0.2212, 0.0421]], "relaxed_in": "r²SCAN", "starting_structure": "a measured one from the Crystallography Open Database"}, "values": {"slope_at_300_K_meV_per_K": null, "zero_point_shift_meV": null, "shift_at_300_K_meV": null, "change_from_0_to_300_K_meV": null, "band_gap_at_300_K_in_r²SCAN_eV": null, "by_vibrations_at_a_fixed_lattice": {"slope_at_300_K_meV_per_K": -0.62, "zero_point_shift_meV": -544, "shift_at_300_K_meV": -631}, "valence_edge_at_a_fixed_lattice": {"at": "Γ", "slope_at_300_K_meV_per_K": 0.3, "zero_point_shift_meV": 249, "shift_at_300_K_meV": 294}, "conduction_edge_at_a_fixed_lattice": {"at": "Γ", "slope_at_300_K_meV_per_K": -0.32, "zero_point_shift_meV": -295, "shift_at_300_K_meV": -337}, "frohlich_coupling": {"hole": 3.7, "electron": 4.0}, "frohlich_binding_meV": {"hole": 260, "electron": 283}, "frohlich_mass_m_e": {"hole": 2.2, "electron": 2.6}, "mean_electronic_permittivity": 4.8, "mean_static_permittivity": 31.0, "mean_polar_phonon_meV": 71, "mean_phonon_meV": 41, "rms_displacement_along_one_axis_pm": {"O": {"0 K": 5.7, "300 K": 8.2}, "Mg": {"0 K": 4.7, "300 K": 6.5}, "Ti": {"0 K": 3.7, "300 K": 6.0}, "La": {"0 K": 3.4, "300 K": 7.3}}}, "measured": ["Measured: static permittivity 27 (ceramic, microwave frequency, sol-gel).", "Measured: static permittivity 27.6 (powder, microwave resonator).", "Measured: static permittivity 29 (ceramic, microwave frequency)."], "ground_state": {"method": "r²SCAN", "program": "our DFT code", "energy_above_hull_meV_per_atom": 0, "band_gap_eV": 3.68, "magnetic_order": "none"}, "notes_on_the_results": {"notes": ["The crystal distorts, or has imaginary modes at rest or under a slight strain, in the learned potential PET-MAD, which relaxes the structure in place of DFT.", "The expansion changes the volume by +0.76% at 0 K and +1.19% at 300 K, by which temperature it has changed a by +0.39%, b by +0.32% and c by +0.44%.", "That would move the gap by −10 meV at 0 K and −19 meV at 300 K, with a slope of −0.049 meV/K.", "A check by a second learned potential gave no usable result.", "With that expansion the gap's shifts at 0 and 300 K would be −554 and −650 meV, with a slope of −0.668 meV/K. Those totals are too unsure to be among the values, and the shifts at a fixed lattice aren't those of a real crystal.", "Halving that mesh moves the shifts at 0 and 300 K by 8 and 11 meV, and the slope by 0.04 meV/K.", "In VASP's runs for the vibrations, the gap between the wave vectors of the ground state's edges is 3.69 eV before any shift."]}, "run_times": {"this_property": ["Our DFT code, r²SCAN single point (20 atoms, 36 k-points): 18 s on 4 vCPUs (AMD EPYC).", "Our DFT code, r²SCAN DFPT permittivity and Born charges with their ground state (20 atoms, 36 k-points, further k-points of its own for the field's response): 30 s on 16 vCPUs (AMD EPYC).", "The learned potential PET-MAD, relaxation, and quasi-harmonic phonons in supercells (20-atom unit cell): 2.9 min on 16 vCPUs (AMD EPYC).", "The learned potential PET-OMat, relaxation, and quasi-harmonic phonons in supercells (20-atom unit cell): 2.0 min on 16 vCPUs (AMD EPYC).", "Our DFT code, r²SCAN single point, 4 runs (20 atoms, 150 k-points): 6 to 14 s each on 16 vCPUs, summing to 41 s.", "Our DFT code, r²SCAN single point with band energies, 4 runs (20 atoms, 36 k-points): from 9 s to 18 s (both of those: bands at 46 k-points) on 16 vCPUs (Intel Xeon), summing to 47 s.", "Our DFT code, r²SCAN single point with band energies, 6 runs (20 atoms, 36 k-points): from 9 s (bands at 5 k-points) to 14 s (bands at 22 k-points) on 4 vCPUs (Intel Xeon), summing to 69 s."]}}